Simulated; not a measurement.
{"formula": "C5H4O2N4", "space_group": "P-1", "property": "refractive index and optical absorption", "method": {"name": "r²SCAN+rVV10 by independent particles, moved to HSE06's gap, without excitons, local fields, phonons or spin–orbit coupling", "program": "dft", "known_error": "In our tests on three crystals of molecules or rare-gas atoms the refractive index was 6 to 9% too high, partly because their relaxed cells are denser than the measured ones."}, "notes": ["Local fields, which are strong in a molecule or a molecular ion, would lower the index most along its bonds, and can halve the birefringence, though they hardly changed a carbonate's.", "The onsets rest on HSE06's gap, which is too narrow in such crystals, and leave out excitons, which lower a real edge and so take back much of that error, or reverse it. In our two tests, that gap lay 0.3 and 0.4 eV above the measured edge of absorption.", "Coordinates of k are in the reciprocal axes of the conventional cell.", "The remaining notes are on the crystal's structure and ground state.", "In a crystal of molecules, the gap in r²SCAN+rVV10 was typically 35 to 45% narrower than by G₀W₀ in our tests."], "caution": "The crystal's structure or ground state is in some doubt; see the notes after the results.", "values": {"refractive_index_at_long_wavelengths": 1.8, "electronic_permittivity": 3.23, "refractive_index_at_589_nm": 1.84, "refractive_index_at_589_nm_by_polarisation": {"nearly perpendicular to the ac plane": 1.5, "at 10° from a": 1.92, "at 30° from c": 2.06}, "birefringence_at_long_wavelengths": 0.507, "birefringence_at_589_nm": 0.562, "abbe_number": 26, "onset_of_direct_absorption_at_1_per_μm_eV": 4.23, "onset_above_band_gap_eV": 0.03, "onset_of_direct_absorption_at_10_per_μm_eV": 4.45, "direct_absorption_at_589_nm_per_μm": 0, "efficiency_of_an_ideal_solar_cell_0.5_μm_thick_by_direct_absorption_percent": 0.0}, "structure": {"cell": {"a": 6.669, "b": 6.678, "c": 7.33, "alpha": 98.42, "beta": 111.73, "gamma": 108.68}, "sites": [["C", "2i", 0.0543, 0.2546, 0.0174], ["C", "2i", 0.0664, 0.2453, 0.8349], ["C", "2i", 0.1531, 0.302, 0.3734], ["C", "2i", 0.251, 0.7614, 0.8685], ["C", "2i", 0.2926, 0.7972, 0.2278], ["H", "2i", 0.1311, 0.7447, 0.5607], ["H", "2i", 0.2149, 0.2645, 0.8026], ["H", "2i", 0.3841, 0.3262, 0.2476], ["H", "2i", 0.4736, 0.8159, 0.2991], ["O", "2i", 0.2948, 0.345, 0.5523], ["O", "2i", 0.4474, 0.772, 0.9038], ["N", "2i", 0.0829, 0.7372, 0.6799], ["N", "2i", 0.1517, 0.7857, 0.3151], ["N", "2i", 0.1736, 0.7724, 0.0213], ["N", "2i", 0.2118, 0.2901, 0.2149]], "relaxed_in": "r²SCAN+rVV10", "starting_structure": "a measured one from the Crystallography Open Database"}, "ground_state": {"method": "r²SCAN+rVV10", "program": "dft", "energy_above_hull_meV_per_atom": 135, "magnetic_order": "none"}, "notes_on_the_results": {"notes": ["Every transition is moved up by 0.87 eV, which makes the least direct gap 4.20 eV, as in HSE06. That is also its band gap, to within 0.02 eV.", "The transition across r²SCAN+rVV10's least direct gap, at the zone-boundary point k = (0, 0.5, −0.5), is weak: its Kane energy 2|p|²/m is 0.21 eV, as a mean over polarisations. The first transition at that point whose mean Kane energy is 1 eV or more lies 1.20 eV higher.", "Some polarisation reaches 1 per μm at 4.20 eV, and at 4.44 eV all of them do, a spread of 0.24 eV. The first polarisation lies at 36° from a and the last nearly perpendicular to the ac plane, 81° apart.", "Up to 11 eV, the mean ε₂, smoothed by 0.1 eV, has peaks of 1.5 at 4.7 eV, 5.4 at 5.5 eV, 5.9 at 6.5 eV and 2.2 at 8.9 eV.", "The remaining notes are on the crystal's structure and ground state.", "Learned potentials relaxed some other structures of this formula and put them higher, and DFT didn't calculate them, so one may still be lower."]}, "run_times": {"this_property": ["HSE06 single point with band energies (30 atoms, 3×3×3 k-mesh, bands at 8 k-points): 32 s on 16 vCPUs (Intel Xeon).", "r²SCAN+rVV10 single point with independent-particle optics (30 atoms, 72 k-points, 36-point k-mesh for the optics, 126 bands, k·p interpolation between the k-points): 30 s on 16 vCPUs (Intel Xeon).", "r²SCAN+rVV10 single point with independent-particle optics (30 atoms, 72 k-points, 1 k-point for the optics, 42 empty bands): 20 s on 16 vCPUs (Intel Xeon).", "Together these used 22 vCPU-minutes."]}}